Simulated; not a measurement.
{"formula": "Ba4AgAuO6", "space_group": "Cmcm", "property": "Mössbauer parameters", "of": {"nucleus": "197Au"}, "method": {"name": "r²SCAN", "program": "dft", "known_error": "Those of linear gold(I) were 11 to 38% too small, and those of square-planar gold(III) up to 1.9 mm/s off, most of all where the measured one is near zero."}, "notes": ["Spin–orbit coupling is left out, which can move the gradients at and beside Au. In our tests it moved some heavy elements' by next to nothing, and Bi's in Bi₂Se₃ by over half.", "The remaining notes are on the crystal's structure and ground state.", "r²SCAN puts Cu's and Ag's filled d levels too high, so such a compound's gap is typically 0.8 to 1.5 eV too narrow, and can close."], "structure": {"cell": {"a": 13.258, "b": 5.807, "c": 11.431}, "sites": [["Ag", "4c", 0, 0.4052, 0.25], ["Ba", "8e", 0.3536, 0, 0], ["Ba", "8g", 0.1457, 0.9338, 0.25], ["Au", "4a", 0, 0, 0], ["O", "8e", 0.1538, 0, 0], ["O", "8f", 0, 0.27, 0.6089], ["O", "8g", 0.1598, 0.4022, 0.25]], "relaxed_in": "r²SCAN", "starting_structure": "a measured one from the Crystallography Open Database"}, "values": {"sites": {"Au": {"isomer_shift_mm_per_s": null, "quadrupole_splitting_mm_per_s": 2.92, "Vzz_1e21_V_per_m2": 26.6, "asymmetry": 0.45, "Vzz_axis": "at 89° to its shortest bond (to O)"}}}, "ground_state": {"method": "r²SCAN", "program": "dft", "energy_above_hull_meV_per_atom": 0, "magnetic_order": "none"}, "notes_on_the_results": {"notes": ["The parameters are for atoms at rest. Velocities are for the γ ray of 77.3 keV. The splitting has the sign of eQVzz, for the ground level's tabulated quadrupole moment Q of +547 mb (Stone, IAEA, INDC(NDS)-0833, 2021).", "At Au the isomer shift comes out as +2.14 mm/s.", "By Löwdin's projections in the DFT code, Au's d orbitals hold 9.04 electrons, and dxy + dx²−y² − (dxz + dyz)/2 − dz² is −0.56, with z along the axis of Vzz. These counts move charge from anions to cations, so they compare only between sites with like neighbours, and to about 0.03 electron. A positive imbalance makes Vzz more positive, but uneven p orbitals, which aren't counted, often outweigh it.", "The isomer shift is against a source in Pt, from the density at the nucleus by a straight line that is fitted to the measured shifts of 12 sites. It misses those by nearly a fifth of their range, so the shift isn't given as a value."]}, "run_times": {"this_property": ["r²SCAN single point with electric field gradients (24 atoms, 120 k-points): 1.9 min on 4 vCPUs (Intel Xeon).", "r²SCAN single point (24 atoms, 120 k-points): 17 s on 16 vCPUs (AMD EPYC).", "Together these used 12 vCPU-minutes."]}}